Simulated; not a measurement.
{"formula": "InPuCl4", "space_group": "C2/c", "property": "relaxed structure and formation energy", "method": {"name": "r²SCAN+U (U = 1 eV on Pu)", "program": "dft", "known_error": "On 18 oxides and halides of Np and Pu in our tests, each left out of the fit of its elements' energies, it missed measured formation enthalpies by 0.04 eV per atom on average, but, partly against estimated enthalpies, it put some halides 0.05 to 0.27 too low."}, "notes": ["A learned potential took the relaxation's first steps, and DFT finished it. No distortion of lower symmetry was looked for, except any that an order of spins or orbitals brings, so the crystal may be unstable against one.", "The values with spin–orbit coupling rest on a further run, with no atom moved and the spins started along c. All the others leave it out.", "The hull is built from a list of measured and predicted phases of these elements, in the same method. Most of those were relaxed by a learned potential and then loosely by DFT, which in a few left the potential's cell as it was.", "The energies of the metals with a U, and of O₂, F₂ and Cl₂, each have a shift that is fitted to measured formation enthalpies.", "The density takes Pu's mass number as 244.", "A label such as Cl1 counts that element's sites, in the structure's order.", "The formation energy is relative to tetragonal In, Pu's fitted energy and Cl₂'s fitted energy.", "Our list of phases has no other structure of this formula, so none was compared.", "The moments on plutonium are the spins alone, without the orbital moment, which opposes the spin and is usually as large or larger. The real moments on plutonium, and their order, may be quite different, or they may vanish. With five 5f electrons plutonium's real moment is about 1 μB at most, and with six it is zero, so a larger spin here doesn't mean a larger real moment.", "Plutonium has no stable isotope, so this crystal is radioactive.", "The formation energy isn't corrected for spin–orbit coupling.", "In our tests on NpO₂ and PuO₂, the gap in r²SCAN+U was 0.9 to 1.4 eV too narrow (against the measured gaps in McCleskey et al., J. Appl. Phys. 113, 013515, 2013).", "With spin–orbit coupling a gap in r²SCAN+U is usually too narrow, so it needn't be nearer the real one than the gap without.", "r²SCAN+U can choose the wrong magnetic order, or give one to a crystal that really has none."], "caution": "Some of these results are doubtful; see the notes after them.", "structure": {"cell": {"a": 16.493, "b": 6.735, "c": 7.302, "beta": 107.74}, "sites": [["In", "4e", 0, 0.2436, 0.25], ["Pu", "4c", 0.25, 0.25, 0], ["Cl", "8f", 0.0969, 0.0913, 0.9699], ["Cl", "8f", 0.1876, 0.4188, 0.6418]], "relaxed_in": "r²SCAN+U (U = 1 eV on Pu)", "before_relaxation": {"source": "a calculated one from the Alexandria database", "space_group": "C2/c", "cell": {"a": 16.663, "b": 6.803, "c": 7.429, "beta": 106.33}, "sites": [["In", "4e", 0, 0.2338, 0.25], ["Pu", "4c", 0.25, 0.25, 0], ["Cl", "8f", 0.0977, 0.0986, 0.965], ["Cl", "8f", 0.1931, 0.4327, 0.6579]]}}, "values": {"formation_energy_eV_per_atom": -1.934, "energy_above_hull_meV_per_atom": 39, "band_gap_eV": 1.76, "gap_is_direct": true, "least_direct_gap_eV": 1.76, "density_g_per_cm3": 4.31, "volume_Å3_per_atom": 32.19, "magnetic_order": "ferromagnetic", "kind_of_order_is_decided_in_this_method": false, "net_moment_μB_per_formula_unit": 5.0, "band_gap_with_spin_orbit_eV": 1.63, "dimensions_of_bonding": 3, "is_polar": false, "nearest_neighbours_Å": {"Pu–Cl": 2.69, "In–Cl": 2.94}, "neighbours": {"In": "4 Cl (2 at 2.94 and 2 at 3.13 Å) [InCl₄, all to one side, with angles of 72, 79, 80 and 142°; 2 more Cl at 3.71 Å]", "Pu": "6 Cl (2 at 2.69, 2 at 2.75 and 2 at 2.78 Å) [PuCl₆ octahedron, angles 85 to 95°]", "Cl1": "1 Pu at 2.69 Å and 2 In at 2.94 and 3.13 Å", "Cl2": "2 Pu at 2.75 and 2.78 Å (128° apart)"}, "lowest_mixture_of_other_formulas": [{"formula": "In2PuCl5", "space_group": "Pnma", "share_of_atoms": 0.667, "formation_energy_eV_per_atom": -1.728, "structure_is_from": "Alexandria"}, {"formula": "PuCl3", "space_group": "P6_3/m", "share_of_atoms": 0.333, "formation_energy_eV_per_atom": -2.461, "structure_is_from": "the Materials Project"}], "energy_above_that_mixture_meV_per_atom": 39}, "notes_on_the_results": {"notes": ["Through its 4 Cl, In shares edges with 2 In, and corners with 4 Pu. Through its 6 Cl, Pu shares corners with 4 In and 4 Pu (Pu–Cl–Pu 128°).", "The magnetic order is undecided, since the lowest states are too close to rank with confidence.", "The gap depends on the order: in r²SCAN+U and on the same k-points, another state, with opposed spins and no net moment, has a gap that is 0.08 eV wider.", "Occupations of the f shells' natural orbitals, out of 1 for each spin, with U = 1 eV on Pu: Pu, majority 1.00, 0.99 × 4, 0.08, 0.06 and minority 0.05, 0.04, 0.03, 0.02, 0.01 × 2, 0.00. These 5f orbitals are found without spin–orbit coupling, which would mix them, so the real states are combinations of them.", "The electrons with a U may settle in several states, and this is the lowest that a search found in this cell.", "The band gap is direct, at Γ. Both edges of the gap belong to the majority spin."]}, "run_times": {"relaxation_and_ground_state": ["The learned potential PET-OMat, first guess at the structure, which DFT may not use (12 atoms): 16 s on 4 vCPUs (Intel Xeon).", "r²SCAN+U single point, 10 runs (12 atoms, spin-polarised): from 22 s (15 k-points, light settings) to 3.1 min (30 k-points) on 4 vCPUs (Intel Xeon), summing to 12 min.", "r²SCAN+U single point, 7 runs (spin-polarised, light settings): from 18 s (24 atoms, 18 k-points) to 2.8 min (48 atoms, 9 k-points) on 16 vCPUs, summing to 7.0 min.", "r²SCAN+U search for the lowest filling of the orbitals, 2 runs (12 atoms, 9 k-points, spin-polarised, light settings): 39 to 58 s each on 4 vCPUs (Intel Xeon).", "r²SCAN+U relaxation, 3 runs (spin-polarised): from 85 s (24 atoms, 60 k-points, 2 steps) to 7.0 min (12 atoms, 30 k-points, 14 steps) on 16 vCPUs, summing to 10 min.", "r²SCAN+U single point with band energies, 2 runs (12 atoms, 120 k-points, spin-polarised): 60 s (bands at 11 k-points) and 2.1 min (bands at 78 k-points) on 16 vCPUs (Intel Xeon).", "r²SCAN+U single point with band energies (12 atoms, 16 k-points, bands at 11 k-points, spin-polarised): 59 s on 4 vCPUs (Intel Xeon).", "r²SCAN+U+SOC single point with band energies, 2 runs (12 atoms, 16 k-points): 3.8 min (bands at 11 k-points) and 7.8 min (with a search for the band edges over many further k-points) on 16 vCPUs (Intel Xeon).", "Together these used 9.5 vCPU-hours."]}}